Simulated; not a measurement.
{"formula": "Ag2InSbS4", "space_group": "Pmn2_1", "property": "effective masses", "method": {"name": "r²SCAN+rVV10 without spin–orbit coupling or phonons, as the bare bands' conductivity masses, averaged over each edge's carriers at 300 K", "program": "The DFT code and BoltzTraP2 26.3.1", "known_error": "In our tests against HSE06 with spin–orbit coupling, r²SCAN's mean masses were 8% off for the electrons of 12 semiconductors and 13% off for the holes of nine, which were mostly too light."}, "notes": ["A carrier's mass is the harmonic mean over directions.", "The distance to the next band is the least at one k-point, among the states within 0.1 eV of the edge.", "Spin–orbit coupling on its heavy atoms can change the masses markedly.", "Coordinates of k are in the reciprocal axes of the conventional cell.", "The remaining notes are on the crystal's structure and ground state.", "r²SCAN+rVV10 puts Cu's and Ag's filled d levels too high, so such a compound's gap is typically 0.6 to 1.1 eV too narrow, and can close."], "values": {"electron_mass_mₑ": 0.43, "electron_masses_by_direction_mₑ": {"along c": 0.34, "along a": 0.47, "along b": 0.55}, "electron_density_of_states_mass_mₑ": 0.68, "effective_density_of_conduction_states_at_300_K_per_cm3": 1.4e+19, "conduction_bottom_at": "near k = (0, 0.5, 0.43)", "distance_to_the_next_conduction_band_eV": 0.0, "hole_mass_mₑ": 0.89, "hole_masses_by_direction_mₑ": {"along b": 0.6, "along a": 1.1, "along c": 1.3}, "hole_density_of_states_mass_mₑ": 0.99, "effective_density_of_valence_states_at_300_K_per_cm3": 2.5e+19, "valence_top_at": "zone-boundary point k = (0, 0.5, 0)", "distance_to_the_next_valence_band_eV": 0.3}, "structure": {"cell": {"a": 9.41, "b": 6.481, "c": 6.256}, "sites": [["Ag", "4b", 0.2433, 0.1893, 0], ["In", "2a", 0, 0.3536, 0.4957], ["Sb", "2a", 0, 0.7341, 0.0232], ["S", "2a", 0, 0.3559, 0.0919], ["S", "2a", 0, 0.7183, 0.625], ["S", "4b", 0.2269, 0.1987, 0.5927]], "relaxed_in": "r²SCAN+rVV10", "starting_structure": "a calculated one from the Alexandria database"}, "ground_state": {"method": "r²SCAN+rVV10", "program": "dft", "energy_above_hull_meV_per_atom": 71, "magnetic_order": "none"}, "run_times": {"this_property": ["r²SCAN+rVV10 single point with band energies, 6 runs (16 atoms, 24 k-points): from 11 s (bands at 36 k-points) to 45 s (bands at 320 k-points) on 16 vCPUs (AMD EPYC), summing to 3.1 min.", "r²SCAN+rVV10 single point with band energies (16 atoms, 24 k-points, bands at 1 k-point): 15 s on 4 vCPUs (AMD EPYC).", "BoltzTraP2, band interpolation and Boltzmann transport (16 atoms, 6 bands, 720 irreducible k-points): 14 s on 4 vCPUs (Intel Xeon).", "Together these used 52 vCPU-minutes."]}}